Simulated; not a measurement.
{"formula": "Zr4PdGe", "space_group": "P4/mcc", "property": "orbital make-up of the electronic states", "method": {"name": "r²SCAN, with Löwdin's projections of the states", "program": "our DFT code", "known_error": "In our tests on 61 crystals, our DFT code and VASP agreed within 0.05 eV on a centre and 1 point on a share nine times in ten, but another choice of orbitals often changes a share by 10 to 60% of itself, and typically moves a centre by 0.1 eV, or by 0.3 for an early metal's d and 0.7 for a metal's p."}, "notes": ["Our DFT code projects the states on free atoms' orbitals, made orthogonal by Löwdin's method, and our own script averages over energy, so counts and shares are approximate.", "A shell's centre is the mean energy of the middle 80% of its filled states, over all its element's atoms, and its marks are the means around their 10% and 90% points. Its count includes its share of the bonds, so a formally empty shell has one too.", "Energies are from the Fermi level, and states are counted down to −12 eV, or −17 for Zr 4d, Ge 4s and Ge 4p. A shell may have gaps between its marks, so its centre is a mean and needn't be a level. Weight in a distant band can pull a mark far out, and the centre too.", "Densities of states are of both spins, and are converged to about 5%, except beside narrow peaks and in dips. Those at the Fermi level are averaged over about 0.1 eV, so beside a steep edge they take in its tail.", "The rest of the states lies in shells that aren't named, such as most elements' outer s, or in no orbital, as between the atoms. Most metals' empty p shells aren't projected on, so their neighbours' counts and shares take in part of that weight."], "caution": "The crystal's structure or ground state is in some doubt; see the notes after the results.", "values": {"filled_shells": {"Zr 4d": {"electrons_per_atom": 3.0, "centre_eV": -1.55, "lower_mark_eV": -4.2, "upper_mark_eV": -0.4}, "Pd 4d": {"electrons_per_atom": 9.2, "centre_eV": -4.01, "lower_mark_eV": -4.9, "upper_mark_eV": -2.6}, "Ge 4s": {"electrons_per_atom": 1.3, "centre_eV": -9.0, "lower_mark_eV": -10.7, "upper_mark_eV": -4.8}, "Ge 4p": {"electrons_per_atom": 3.0, "centre_eV": -3.02, "lower_mark_eV": -6.0, "upper_mark_eV": -1.1}}, "states_at_the_fermi_level_per_eV_per_atom": 0.68, "mean_states_per_eV_per_atom_in_ranges_from_the_fermi_level": {"−1.5 to 0 eV": 1.0, "−0.3 to 0 eV": 0.54, "0 to 0.3 eV": 0.95, "0 to 1.5 eV": 0.82}, "shares_at_the_fermi_level_percent": {"Zr 4d": 81, "Ge 4p": 3, "Pd 4d": 3, "the rest": 12}, "states_at_the_fermi_level_per_eV_per_atom_of_its_element": {"Zr 4d": 0.82, "Pd 4d": 0.13, "Ge 4s": 0.016, "Ge 4p": 0.13}}, "structure": {"cell": {"a": 6.68, "c": 5.428}, "sites": [["Zr", "8m", 0.1576, 0.3439, 0], ["Pd", "2a", 0, 0, 0.25], ["Ge", "2c", 0.5, 0.5, 0.25]], "relaxed_in": "r²SCAN", "starting_structure": "a calculated one from the Alexandria database"}, "ground_state": {"method": "r²SCAN", "program": "our DFT code", "energy_above_hull_meV_per_atom": 37, "magnetic_order": "antiferromagnetic", "kind_of_order_is_decided_in_this_method": false}, "notes_on_the_results": {"notes": ["Within 1.5 eV of the Fermi level the density of states, per eV and atom and averaged over about 0.1 eV, is highest (1.45) at −0.60 eV. It stays above half of that from −1.48 to −0.28 eV. Within 1.5 eV of the Fermi level it is lowest (0.56) at +0.60 eV.", "The remaining notes are on the crystal's structure and ground state.", "The magnetic order is undecided, since the lowest states are too close to rank with confidence. DFT often gives a metal weak moments that the real one lacks, so this one's may not be real."]}, "run_times": {"this_property": ["Our DFT code, r²SCAN single point with density of states (24 atoms, 112 k-points, 588-point k-mesh for the density of states, spin-polarised): 1.8 min on 16 vCPUs (AMD EPYC)."]}}